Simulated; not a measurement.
{"formula": "Cd5SeS4", "space_group": "R3m", "property": "point defect", "of": {"defect": "N on Se's site"}, "method": {"name": "HSE06 supercell at one k-point, with the atoms held where r²SCAN+rVV10 left them after a search in PBEsol, and corrected for its size", "program": "VASP 6.6.1, with our DFT code for the band gap and the permittivities, and pydefect 0.10.1 for the correction", "known_error": "Only two deep acceptors' levels were checked, which were 0.06 and 0.13 eV deeper than measured; it binds localised holes less deeply than our study in r²SCAN, by up to 2 eV in the widest gaps."}, "notes": ["Charges from +3 to −1 were calculated, in a supercell of 70 atoms whose images lie 11.0 Å apart. There, at one k-point, VASP relaxed 13 defect structures with PBEsol, and then, with r²SCAN+rVV10, the best at each charge that the defect held. A relaxation stops, often at its first step in the second functional, once it is predicted to gain under 4 meV more in the first or 8 meV in the second, and that gain is counted. One that runs out of steps may have up to 50 meV left. The size correction (after Kumagai and Oba) uses a static permittivity of 9.1 to 9.2 by axis.", "Only the nearest neighbours are listed, so longer bonds may be left out.", "The remaining notes are on the crystal's structure and ground state.", "The gap in r²SCAN+rVV10 is typically 20 to 30% too narrow, by our tests."], "structure": {"cell": {"a": 4.171, "c": 51.133}, "sites": [["Cd", "3a", 0, 0, 0], ["Cd", "3a", 0, 0, 0.1965], ["Cd", "3a", 0, 0, 0.3987], ["Cd", "3a", 0, 0, 0.5955], ["Cd", "3a", 0, 0, 0.7976], ["Se", "3a", 0, 0, 0.6471], ["S", "3a", 0, 0, 0.0494], ["S", "3a", 0, 0, 0.2461], ["S", "3a", 0, 0, 0.4483], ["S", "3a", 0, 0, 0.8472]], "relaxed_in": "r²SCAN+rVV10", "starting_structure": "a calculated one from the Alexandria database"}, "values": {"host_band_gap_eV": 1.71, "stable_charges": [0, -1], "further_charges_may_be_stable": true, "transition_levels": [{"charges": "0/-1", "above_valence_band_eV": 0.44, "below_conduction_band_eV": 1.28}]}, "ground_state": {"method": "r²SCAN+rVV10", "program": "our DFT code", "energy_above_hull_meV_per_atom": 7, "magnetic_order": "none"}, "notes_on_the_results": {"notes": ["VASP then ran HSE06 on three of the defect's structures and on the perfect cell, with the atoms held. Those are the states that were stable in r²SCAN or might become so, and the hybrid hasn't tested any other charge. The valence-band top is the perfect cell's highest level, moved by r²SCAN's step from its k-point to the true top, and the gap of 1.7 eV is HSE06's by our DFT code.", "As the Fermi level rises through the gap, the defect's charge goes from 0 to −1. (0/−1) lies 0.44 eV above the valence-band top and 1.28 eV below the conduction-band bottom. No positive state was found to be stable in the gap (but no starting structure put a second hole into the first one's distortion).", "Counting from the valence-band top, the study from r²SCAN+rVV10's energies, in the same gap, has (0/−1) at 0.55 eV.", "At a charge of −1, it has 4 Cd at 2.16 Å, where Se had 4 Cd at 2.61 to 2.64 Å. At a charge of 0, with one unpaired electron and 62% of the atoms' spin on one N, it has 4 Cd at 2.17 to 2.29 Å, where Se had 4 Cd at 2.61 to 2.64 Å.", "The study in r²SCAN traps a hole 0.55 eV from the valence-band top, at a charge of 0. Methods can differ by half an eV or more on such a carrier, even on one structure."]}, "run_times": {"this_property": ["Our DFT code, r²SCAN single point, 2 runs (10 atoms): 5 s (49 k-points) and 12 s (196 k-points) on 4 vCPUs (Intel Xeon).", "Our DFT code, r²SCAN single point with band energies, 3 runs (10 atoms): from 11 s (100 k-points, bands at 4 k-points) to 26 s (49 k-points, bands at 3 k-points) on 4 vCPUs (Intel Xeon), summing to 53 s.", "Our DFT code, HSE06 single point (10 atoms, 100 k-points): 60 s on 16 vCPUs (Intel Xeon).", "Our DFT code, r²SCAN DFPT Γ-point phonons, permittivity and Born charges with their ground state (10 atoms, 121 k-points, 864-point k-mesh for the field's response in a reduced basis): 24 min on 16 vCPUs (Intel Xeon).", "pydefect, finite-size charge corrections, 17 runs: 2 to 4 s each on 4 vCPUs (Intel Xeon), summing to 44 s.", "Its runs, timed or not, include those on the perfect crystal, and the semilocal search for the defect's structures."]}}